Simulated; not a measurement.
{"formula": "FeH10C8O12", "space_group": "P-1", "property": "a calculation that gave no result", "of": {"calculation": "the peeling of one layer"}, "method": {"name": "the peeling of one layer, for the crystal as relaxed in r²SCAN+U+rVV10 (U = 2.5 eV on Fe)", "program": "The DFT code for the ground state"}, "notes": ["Those differ slightly, which adds to the error of any difference between the runs, and can by itself fail a check.", "The remaining notes are on the crystal's structure and ground state.", "In our tests on oxides, the gap in r²SCAN with a U missed measured ones by 0.5 eV on average, and was about as often too wide as too narrow.", "r²SCAN+U+rVV10 can choose the wrong magnetic order, or give one to a crystal that really has none."], "caution": "The crystal's structure or ground state is in some doubt; see the notes after the results.", "structure": {"cell": {"a": 5.064, "b": 7.255, "c": 8.744, "alpha": 65.12, "beta": 76.65, "gamma": 75.45}, "sites": [["Fe", "1a", 0, 0, 0], ["H", "1b", 0, 0, 0.5], ["H", "1g", 0, 0.5, 0.5], ["H", "2i", 0.0998, 0.3822, 0.8551], ["H", "2i", 0.1837, 0.2981, 0.0358], ["H", "2i", 0.2339, 0.8301, 0.2807], ["H", "2i", 0.4635, 0.7833, 0.1375], ["C", "2i", 0.3287, 0.3173, 0.281], ["C", "2i", 0.365, 0.7973, 0.5667], ["C", "2i", 0.3693, 0.3327, 0.436], ["C", "2i", 0.3975, 0.818, 0.7201], ["O", "2i", 0.1408, 0.3794, 0.1929], ["O", "2i", 0.1829, 0.8749, 0.4664], ["O", "2i", 0.2024, 0.2607, 0.9362], ["O", "2i", 0.2269, 0.4152, 0.5374], ["O", "2i", 0.2648, 0.9172, 0.8067], ["O", "2i", 0.2624, 0.8084, 0.1744]], "relaxed_in": "r²SCAN+U+rVV10 (U = 2.5 eV on Fe)", "starting_structure": "a measured one from the Crystallography Open Database"}, "ground_state": {"method": "r²SCAN+U+rVV10", "program": "dft", "energy_above_hull_meV_per_atom": 195, "magnetic_order": "ferromagnetic", "kind_of_order_is_decided_in_this_method": false}, "notes_on_the_results": {"notes": ["One of the crystal's layers was to be taken out into vacuum, but its electrons with a U went into other orbitals than they fill in the crystal.", "The remaining notes are on the crystal's structure and ground state.", "Its volume ends 5% smaller than in the measured structure from which it began. The calculation leaves out thermal and zero-point expansion.", "The magnetic order is undecided, since the lowest states are too close to rank with confidence."]}, "run_times": {"this_calculation": ["r²SCAN+U+rVV10 single point, 2 runs (31 atoms, spin-polarised): 21 s (81 k-points) and 51 s (9 k-points, cell with vacuum) on 16 vCPUs (AMD EPYC).", "r²SCAN+U+rVV10 single point (31 atoms, 9 k-points, spin-polarised, cell with vacuum): 3.8 min on 16 vCPUs (AMD EPYC).", "Together these used 79 vCPU-minutes."]}}